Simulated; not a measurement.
{"step": "Si(CH3)(CHCH2)* → SiCH3* + CH2CH*", "face": "Cu(111)", "about": "Part of a network of reactions for the thermal atomic layer deposition of Cu on itself. The slab was cut from the crystal at rev-vdW-DF2's lattice (a = 3.608 Å), and is 6.2 Å thick, with its lowest 50% of atoms held. In rev-vdW-DF2's tests of this slab with Cl, CO and an adatom, a finer k-mesh than the energies' moved an energy of adsorption by up to 0.02 eV (1.4%), a wider cell (where the site was the same) by 0.03 eV (2.2%), and more held layers by 0.04 eV (3.0%), where the percentages are of those energies' mean size.", "method": "Plane-wave PAW DFT in our DFT code. rev-vdW-DF2 made the structures and vibrations, from starts that learned potentials proposed, and r²SCAN+rVV10, optB88-vdW and RPBE are single points on those structures. optB88-vdW is close kin to rev-vdW-DF2, so their agreement shows little, and RPBE has no dispersion, so it binds large fragments too weakly. A star marks what is adsorbed. Each fragment is alone in its cell on a clean face, where a film that grows is crowded and rough. Energies are electronic, with no zero-point energy unless they say so. The slab is Cu64, with its lowest 32 atoms held, in a cell of 0.90 nm² by 22.5 Å, with a dipole correction. Its k-mesh is 2×2 shifted for structures and 4×4 shifted for energies, which are extrapolated from a Gaussian smearing of 0.2 eV. Each energy had a search for lower electronic states. rev-vdW-DF2's also tested for a magnet, and the other methods have spin only where it found one. Wavenumbers are with the slab held still, so by the reduced mass the stretch of a bond to one of its atoms is too low, by up to about half where that atom is much the lighter. Reactants and products are each at their lowest found, and apart, from runs that aren't among those timed here. Atoms count as bonded within 1.22 times the sum of their covalent radii plus 0.1 Å, and hollows of different stacking aren't told apart.", "search": "The learned potential PET-MAD began 18 scans and 40 guesses with the bonds half made, and refined the lowest, which it also tried at 24 other places. Another learned potential climbed from 32 copies of the lowest tops. DFT tried 4 of the lowest paths, and a lower one may exist. Moves between sites and conformers are taken to be faster than the step. One calculator jumped between all these structures, which is the likely cause of any warning on its trajectory's energy.", "known_errors": ["Against 15 barriers of small molecules on Ru, Rh, Ir and NiAl, derived from measurements (three are those of functionals that match molecular beams, one of them RPBE), the mean absolute error was 0.41 eV (46% of the mean size) in rev-vdW-DF2, 0.50 (55%) in r²SCAN+rVV10, 0.35 (39%) in optB88-vdW and 0.16 (18%) in RPBE. On average rev-vdW-DF2 put the 7 from the gas 0.56 eV (77%) too low, the 5 splittings on the surface 0.29 eV (31%) too low and the 3 recombinations 0.28 eV (22%) too high. In rev-vdW-DF2, 29 differences between them of over 0.2 eV (0.87 on average) were 58% off, and 86% had the right sign. So rev-vdW-DF2 missed our pass mark (0.2 eV and 25%, with differences under 50% off and 85% right in sign). RPBE met it. Trends between faces are barely tested. No measured case had a halogen, a precursor or a large ligand, or was on Mo or a silicide.", "A random 162 steps were searched again on PET-MAD alone, about three times as hard and from another seed. In rev-vdW-DF2 its top was over 0.1 eV lower (about 14% of a typical barrier) in 24, and that much higher in 11. Only 10 of the lower ones were converged saddles that lead to the products, and those were at most 0.5 eV lower.", "As a test of the program alone, VASP made r²SCAN+rVV10 single points on the same structures for 1099 steps of smaller fragments without spin. Its barriers differed from our DFT code's by a mean 0.004 eV (0.6% of their mean size), and by at most 0.03."], "outcome": "The top is a saddle that was converged on DFT's forces, with a negative curvature along its mode. DFT relaxations from its two sides gave the structures before and after it. Those could stop at 0.05 eV/Å, so either may be a shelf and no true minimum.", "top_above_the_reactants_eV": {"rev-vdW-DF2": 0.65, "r²SCAN+rVV10": 0.57, "optB88-vdW": 0.69, "RPBE": 0.69, "range": "0.12 eV, 18% of their mean size (0.12 eV without RPBE)"}, "reaction_energy_eV": {"rev-vdW-DF2": 0.65, "r²SCAN+rVV10": 0.53, "optB88-vdW": 0.7, "RPBE": 0.65, "range": "0.17 eV, 27% of their mean size (0.17 eV without RPBE)", "signs": "agree"}, "rates": {"about": "By transition-state theory, at kT/h over the highest in free energy of the top and the two sides, with no tunnelling, diffusion or count of equivalent paths. Where two fragments meet, a constant is per site, and is to be multiplied by both coverages. The adsorbate's atoms vibrate harmonically on a rigid slab, with imaginary modes and those under 50 cm⁻¹ raised to that, which understates the entropy of what is loosely bound.", "°C": [200, 300, 400], "forward": {"rev-vdW-DF2_zero_point_change_to_the_top_eV": -0.04, "rev-vdW-DF2_prefactor_over_the_top_at_300_°C_per_s": "2.6e+12", "log10_rate_constant_per_s": {"rev-vdW-DF2": [6.0, 7.1, 7.9], "r²SCAN+rVV10": [6.8, 7.8, 8.5], "optB88-vdW": [5.5, 6.7, 7.6], "RPBE": [5.5, 6.7, 7.6], "range": [1.3, 1.1, 0.9], "range_without_RPBE": [1.3, 1.1, 0.9]}}, "backward": {"rev-vdW-DF2_zero_point_change_to_the_top_eV": 0.0, "rev-vdW-DF2_prefactor_over_the_top_at_300_°C_per_s": "1.4e+12", "log10_rate_constant_per_s": {"rev-vdW-DF2": [12.1, 12.1, 12.1], "r²SCAN+rVV10": [11.7, 11.8, 11.9], "optB88-vdW": [12.2, 12.2, 12.2], "RPBE": [11.7, 11.8, 11.8], "range": [0.5, 0.4, 0.4], "range_without_RPBE": [0.5, 0.4, 0.3]}}}, "in_rev-vdW-DF2": {"apart": {"Si(CH3)(CHCH2)*": "C to 1 Cu (×2); Si to 3 Cu", "SiCH3*": "Si to 3 Cu", "CH2CH*": "C to 3 Cu; C to 1 Cu"}, "along_the_path": {"before": {"eV_against_the_top_on_the_structures_mesh": -0.68, "parting_C4–Si6_Å": 1.89, "bonded": "C to 1 Cu (×2); Si to 3 Cu"}, "top": {"eV_against_the_top_on_the_structures_mesh": 0.0, "parting_C4–Si6_Å": 3.19, "bonded": "C to 1 Cu; C to 2 Cu; Si to 4 Cu"}, "after": {"eV_against_the_top_on_the_structures_mesh": -0.01, "parting_C4–Si6_Å": 3.61, "bonded": "C to 1 Cu; C to 3 Cu; Si to 4 Cu"}}, "at_the_top": {"bonds_to_the_slab_Å": {"C1–Cu(s)": [2.29], "C4–Cu(s)": [1.97, 2.16], "Si6–Cu(s)": [2.23, 2.23, 2.36, 2.87]}, "own_bonds_Å": {"C1–C4": 1.38, "Si6–C7": 1.88}, "bader_charge_e": 0.01, "bader_charges_e": {"C1": -0.12, "C4": -0.34, "Si6": 1.02, "C7": -0.72}, "work_function_eV": {"clean": 5.02, "with_it": 4.13}, "d_band_centre_of_the_bonded_atoms_when_clean_eV": -2.44, "largest_move_of_a_slab_atom_Å": 0.24, "wavenumbers_cm-1": "59 78 81 90 137 154 204 223 254 265 408 504 698 711 721 866 909 951 1199 1209 1297 1387 1389 1462 2859 2942 2977 3028 3029 3056", "structure_Å": "C1 0.00 0.00 2.33; H2 0.02 -0.79 3.10; H3 0.92 0.59 2.25; C4 -1.17 0.35 1.69; H5 -2.06 -0.17 2.09; Si6 -1.31 3.54 1.65; C7 -1.30 3.51 3.53; H8 -1.30 4.54 3.92; H9 -2.20 3.00 3.90; H10 -0.41 2.98 3.90; Cu(s) -0.03 -0.61 0.13; Cu(s) -1.34 1.67 0.23; Cu(s) 0.11 3.86 -0.04; Cu(s) -1.30 5.97 0.12; Cu(s) -2.74 3.86 -0.03"}}, "doubts": ["Some of these results are doubtful; see the notes after them."], "notes_on_the_results": {"doubts": ["On a rigid slab the saddle has no imaginary mode, so its lowest one is left out of the rates."]}, "run_times": ["a search for a fragment's poses with the learned potential PET-MAD (74 atoms): 626 s on 16 vCPUs (Intel Xeon).", "a search for a step's saddles with the learned potential PET-MAD (74 atoms): 970 s on 16 vCPUs (Intel Xeon).", "rev-vdW-DF2 search for a saddle and its ends in our DFT code, with the learned potential PET-MAD choosing the steps, 2 runs (74 atoms): 316 to 1,149 s each on 16 vCPUs (AMD EPYC, Intel Xeon).", "rev-vdW-DF2 relaxation of a slab in our DFT code (64 atoms): 33 s on 16 vCPUs (AMD EPYC).", "rev-vdW-DF2 single point on a slab in our DFT code, with a search for lower electronic states, 3 runs (64 to 74 atoms): 61 to 339 s each on 16 vCPUs (AMD EPYC, Intel Xeon).", "r²SCAN+rVV10 single point on a slab in our DFT code, with a search for lower electronic states, 2 runs (64 to 74 atoms): 156 to 462 s each on 16 vCPUs (AMD EPYC, Intel Xeon).", "optB88-vdW single point on a slab in our DFT code, with a search for lower electronic states, 2 runs (64 to 74 atoms): 51 to 113 s each on 16 vCPUs (AMD EPYC, Intel Xeon).", "RPBE single point on a slab in our DFT code, with a search for lower electronic states, 2 runs (64 to 74 atoms): 42 to 130 s each on 16 vCPUs (AMD EPYC, Intel Xeon).", "searches for saddles and their ends with a learned potential, and not DFT (74 atoms): 31 s on one shared H100.", "rev-vdW-DF2 force constants of an adsorbate by finite differences in our DFT code, 2 runs (74 atoms): 600 to 1,174 s each on 16 vCPUs (Intel Xeon)."]}